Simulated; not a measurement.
{"formula": "Lu2MgFeO6", "space_group": "P-1", "property": "relaxed structure and formation energy", "method": {"name": "r²SCAN+U (U = 2.5 eV on Fe)", "program": "dft", "known_error": "On oxides and halides with a U in our tests, it missed measured formation enthalpies by 0.03 eV per atom and volumes by 1% on average. Its competing phases and elements may have used any of our builds. Put on one zero, their energies agreed within 0.13 meV per atom in nine of ten, but about one magnetic run in fifty ended in another state."}, "notes": ["A learned potential took the relaxation's first steps, and DFT finished it. No distortion of lower symmetry was looked for, except any that an order of spins or orbitals brings, so the crystal may be unstable against one.", "The hull is built from a list of measured and predicted phases of these elements, in the same method. Most of those were relaxed by a learned potential and then loosely by DFT, which in a few left the potential's cell as it was.", "The energies of the metals with a U, and of O₂, F₂ and Cl₂, each have a shift that is fitted to measured formation enthalpies.", "A label such as O1 counts that element's sites, in the structure's order.", "The formation energy is relative to hcp Lu (ferromagnetic in r²SCAN, unlike the real metal; the moments lower that metal by about 25 meV per Lu atom), hcp Mg, Fe's fitted energy and O₂'s fitted energy.", "Our list of phases has no other structure of this formula, so none was compared.", "Its gap is called direct or indirect in the zone of the magnetic cell, which is twice as large as the crystal's primitive cell and folds its bands.", "In our tests on oxides, the gap in r²SCAN with a U missed measured ones by 0.5 eV on average, and was about as often too wide as too narrow.", "r²SCAN+U can choose the wrong magnetic order, or give one to a crystal that really has none.", "With a U, an order of the d orbitals can distort a crystal far more than it really does."], "caution": "Some of these results are doubtful; see the notes after them.", "values": {"formation_energy_eV_per_atom": -2.911, "energy_above_hull_meV_per_atom": 109, "band_gap_eV": 1.03, "gap_is_direct": false, "least_direct_gap_eV": 1.04, "density_g_per_cm3": 7.95, "volume_Å3_per_atom": 10.99, "magnetic_order": "antiferromagnetic", "kind_of_order_is_decided_in_this_method": true, "net_moment_μB_per_formula_unit": 0.0, "dimensions_of_bonding": 3, "is_polar": false, "nearest_neighbours_Å": {"Fe–O": 1.81, "Mg–O": 1.96, "Lu–O": 2.18}, "neighbours": {"Lu": "7 O (6 at 2.18 to 2.54 and 1 at 2.94 Å) [4 more O at 3.13 to 3.22 Å]", "Mg": "6 O (2 at 1.96, 2 at 2.03 and 2 at 2.15 Å) [MgO₆ octahedron, angles 81 to 99°]", "Fe": "6 O (2 at 1.81, 2 at 1.91 and 2 at 2.09 Å) [FeO₆ octahedron, uneven bonds, angles 87 to 93°]", "O1": "1 Fe at 1.81 Å, 1 Mg at 1.96 Å and 2 Lu at 2.22 and 2.29 Å", "O2": "1 Fe at 1.91 Å, 1 Mg at 2.15 Å and 2 Lu at 2.18 and 2.54 Å", "O3": "1 Mg at 2.03 Å, 1 Fe at 2.09 Å and 3 Lu (1 at 2.20, 1 at 2.30 and 1 at 2.94 Å)"}, "shortest_distances_of_other_pairs_Å": {"Lu–Fe": 3.13, "Lu–Mg": 3.15, "Lu–Lu": 3.55, "Mg–Fe": 3.62}, "lowest_mixture_of_other_formulas": [{"formula": "MgFe2O4", "space_group": "P4_122", "share_of_atoms": 0.35, "formation_energy_eV_per_atom": -2.111, "structure_is_from": "the Materials Project"}, {"formula": "Lu2O2(O2)", "space_group": "C2/m", "share_of_atoms": 0.3, "formation_energy_eV_per_atom": -3.296, "structure_is_by_analogy": true}, {"formula": "Lu2O3", "space_group": "Ia-3", "share_of_atoms": 0.25, "formation_energy_eV_per_atom": -3.949, "structure_is_from": "the Materials Project"}, {"formula": "MgO", "space_group": "Fm-3m", "share_of_atoms": 0.1, "formation_energy_eV_per_atom": -3.047, "structure_is_from": "the Materials Project"}], "energy_above_that_mixture_meV_per_atom": 109}, "structure": {"cell": {"a": 5.153, "b": 5.335, "c": 5.383, "alpha": 117.02, "beta": 93.3, "gamma": 117.58}, "sites": [["Lu", "2i", 0.2289, 0.4486, 0.7326], ["Mg", "1a", 0, 0, 0], ["Fe", "1f", 0.5, 0, 0.5], ["O", "2i", 0.1992, 0.0225, 0.3386], ["O", "2i", 0.244, 0.8536, 0.711], ["O", "2i", 0.303, 0.4973, 0.1637]], "relaxed_in": "r²SCAN+U (U = 2.5 eV on Fe)", "before_relaxation": {"source": "a guess, made by putting other elements into a known structure and scaling its cell", "space_group": "R-3", "cell": {"a": 5.408, "c": 13.004}, "sites": [["Lu", "6c", 0, 0, 0.2738], ["Mg", "3a", 0, 0, 0], ["Fe", "3b", 0, 0, 0.5], ["O", "18f", 0.0281, 0.409, 0.254]]}}, "notes_on_the_results": {"notes": ["The crystal's relaxation began in space group R-3 with 10 atoms in the primitive cell, and didn't keep that symmetry.", "Through its 7 O, Lu shares a face with 1 Fe, edges with 4 Lu, 3 Mg and 1 Fe, and corners with 2 Lu, 1 Mg and 2 Fe. Through its 6 O, Mg shares edges with 6 Lu, and corners with 2 Lu and 6 Fe. Through its 6 O, Fe shares faces with 2 Lu, edges with 2 Lu, and corners with 4 Lu and 6 Mg.", "Occupations of the d shells' natural orbitals, out of 1 for each spin, with U = 2.5 eV on Fe: Fe, majority 1.00 × 2, 0.99 × 2, 0.69 and minority 0.39, 0.31, 0.16, 0.14, 0.12.", "The electrons with a U may settle in several states, and this is the lowest that a search found in this cell. The orbitals with a U have less symmetry than the starting structure, and the atoms were free to follow."]}, "run_times": {"relaxation_and_ground_state": ["The learned potential PET-OMat, first guess at the structure, which DFT may not use (10 atoms): 6 s on 4 vCPUs (Intel Xeon).", "r²SCAN+U single point, 23 runs: from 13 s (10 atoms, 98 k-points, spin-polarised) to 66 s (10 atoms, 108 k-points, spin-polarised) on 4 vCPUs (Intel Xeon), summing to 9.2 min.", "r²SCAN+U single point, 24 runs (spin-polarised): from 8 s (20 atoms, 45 k-points, light settings) to 67 s (20 atoms, 192 k-points) on 16 vCPUs (Intel Xeon), summing to 9.2 min.", "r²SCAN+U search for the lowest filling of the orbitals, 5 runs (spin-polarised, light settings): from 14 s to 4.2 min (both of those: 10 atoms, 3×3×3 k-mesh) on 4 vCPUs (Intel Xeon), summing to 10 min.", "r²SCAN+U relaxation, 9 runs (spin-polarised): from 18 s (10 atoms, 210 k-points, 2 steps) to 91 s (20 atoms, 192 k-points, 6 steps) on 16 vCPUs (Intel Xeon), summing to 6.4 min.", "r²SCAN+U single point with band energies, 2 runs (20 atoms, 192 k-points, spin-polarised): 36 s (bands at 53 k-points) and 87 s (bands at 155 k-points) on 16 vCPUs (Intel Xeon).", "Together these used 6.0 vCPU-hours."]}}